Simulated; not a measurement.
{"formula": "FePtSbO6", "space_group": "P-31c", "property": "relaxed structure and formation energy", "method": {"name": "r²SCAN+U (U = 2.5 eV on Fe)", "program": "dft", "known_error": "On oxides and halides with a U in our tests, it missed measured formation enthalpies by 0.03 eV per atom and volumes by 1% on average. Its competing phases and elements may have used any of our builds. Put on one zero, their energies agreed within 0.13 meV per atom in nine of ten, but about one magnetic run in fifty ended in another state."}, "notes": ["A learned potential took the relaxation's first steps, and DFT finished it. No distortion of lower symmetry was looked for, except any that an order of spins or orbitals brings, so the crystal may be unstable against one.", "The values with spin–orbit coupling rest on a further run, with no atom moved and the spins started along c. All the others leave it out.", "The hull is built from a list of measured and predicted phases of these elements, in the same method. Most of those were relaxed by a learned potential and then loosely by DFT, which in a few left the potential's cell as it was.", "The energies of the metals with a U, and of O₂, F₂ and Cl₂, each have a shift that is fitted to measured formation enthalpies.", "Our list of phases has no other structure of this formula, so none was compared.", "In our tests on oxides, the gap in r²SCAN with a U missed measured ones by 0.5 eV on average, and was about as often too wide as too narrow.", "r²SCAN+U can choose the wrong magnetic order, or give one to a crystal that really has none."], "values": {"formation_energy_eV_per_atom": -1.307, "energy_above_hull_meV_per_atom": 64, "band_gap_eV": 1.57, "gap_is_direct": false, "least_direct_gap_eV": 1.63, "density_g_per_cm3": 7.86, "volume_Å3_per_atom": 11.0, "magnetic_order": "antiferromagnetic", "kind_of_order_is_decided_in_this_method": true, "net_moment_μB_per_formula_unit": 0.0, "formation_energy_with_spin_orbit_eV_per_atom": -1.312, "band_gap_with_spin_orbit_eV": 1.54, "dimensions_of_bonding": 3, "is_polar": false, "nearest_neighbours_Å": {"Sb–O": 1.99, "Pt–O": 2.01, "Fe–O": 2.06}, "neighbours": {"Fe": "6 O at 2.06 Å [FeO₆ octahedron, angles 86 to 94°]", "Pt": "6 O at 2.01 Å [PtO₆ octahedron, angles 84 to 95°]", "Sb": "6 O at 1.99 Å [SbO₆ octahedron, angles 85 to 94°]", "O": "1 Sb at 1.99 Å, 1 Pt at 2.01 Å and 1 Fe at 2.06 Å"}, "shortest_distances_of_other_pairs_Å": {"Pt–Sb": 2.96, "Fe–Pt": 3.67, "Fe–Sb": 3.67}, "lowest_mixture_of_other_formulas": [{"formula": "FeSbO4", "space_group": "I4_1md", "share_of_atoms": 0.667, "formation_energy_eV_per_atom": -1.694, "structure_is_from": "the Materials Project"}, {"formula": "PtO2", "space_group": "Pnnm", "share_of_atoms": 0.333, "formation_energy_eV_per_atom": -0.724, "structure_is_from": "the Materials Project"}], "energy_above_that_mixture_meV_per_atom": 64}, "structure": {"cell": {"a": 5.134, "c": 8.672}, "sites": [["Fe", "2b", 0, 0, 0], ["Pt", "2c", "1/3", "2/3", 0.25], ["Sb", "2d", "2/3", "1/3", 0.25], ["O", "12i", 0.0025, 0.3404, 0.6277]], "relaxed_in": "r²SCAN+U (U = 2.5 eV on Fe)", "before_relaxation": {"source": "a calculated one from the Alexandria database", "space_group": "P-31c", "cell": {"a": 5.193, "c": 8.787}, "sites": [["Fe", "2b", 0, 0, 0], ["Pt", "2c", "1/3", "2/3", 0.25], ["Sb", "2d", "2/3", "1/3", 0.25], ["O", "12i", 0.0019, 0.3401, 0.6273]]}}, "notes_on_the_results": {"notes": ["Through its 6 O, Fe shares corners with 6 Pt and 6 Sb. Through its 6 O, Pt shares edges with 3 Sb, and corners with 6 Fe. Through its 6 O, Sb shares edges with 3 Pt, and corners with 6 Fe.", "The formation energy is relative to Fe's fitted energy, fcc Pt, rhombohedral Sb and O₂'s fitted energy.", "The relaxed crystal is itself among the listed phases, one from Alexandria.", "Occupations of the d shells' natural orbitals, out of 1 for each spin, with U = 2.5 eV on Fe: Fe, majority 1.00 × 3, 0.99 × 2 and minority 0.23 × 2, 0.11, 0.08 × 2.", "The band gap is indirect, from L to a point near k = (0.22, 0.05, 0.29). The least direct gap lies at L. Here k is in the reciprocal axes of the conventional cell."]}, "run_times": {"relaxation_and_ground_state": ["The learned potential PET-OMat, first guess at the structure, which DFT may not use (18 atoms): 12 s on 4 vCPUs (AMD EPYC).", "r²SCAN+U single point, 7 runs (18 atoms): from 8 s (48 k-points, light settings) to 14 s (96 k-points, spin-polarised, light settings) on 4 vCPUs (AMD EPYC), summing to 81 s.", "r²SCAN+U single point, 7 runs (spin-polarised): from 12 s (36 atoms, 24 k-points, light settings) to 47 s (72 atoms, 24 k-points, light settings) on 16 vCPUs (AMD EPYC), summing to 2.4 min.", "r²SCAN+U relaxation (18 atoms, 48 k-points, spin-polarised, 6 steps): 12 s on 16 vCPUs (AMD EPYC).", "r²SCAN+U single point with band energies, 3 runs (18 atoms, 320 k-points, spin-polarised): from 16 s (bands at 42 k-points) to 23 s (bands at 72 k-points) on 16 vCPUs (AMD EPYC), summing to 57 s.", "r²SCAN+U single point with band energies (18 atoms, 48 k-points, bands at 15 k-points, spin-polarised): 17 s on 4 vCPUs (AMD EPYC).", "r²SCAN+U+SOC single point with band energies (18 atoms, 48 k-points, bands at 15 k-points): 49 s on 16 vCPUs (AMD EPYC).", "Together these used 77 vCPU-minutes."]}}